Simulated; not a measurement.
{"formula": "RbRhUS3", "space_group": "Cmcm", "property": "relaxed structure and formation energy", "method": {"name": "r²SCAN", "program": "dft", "known_error": "On compounds of Pa to Cm in our tests, with or without rVV10, it missed over 50 measured formation enthalpies by 0.07 to 0.08 eV per atom and 147 volumes by 2.2% on average. Its competing phases and elements may have used any of our builds. Put on one zero, their energies agreed within 0.13 meV per atom in nine of ten, but about one magnetic run in fifty ended in another state."}, "notes": ["A learned potential took the relaxation's first steps, and DFT finished it. No distortion of lower symmetry was looked for, except any that an order of spins or orbitals brings, so the crystal may be unstable against one.", "The values with spin–orbit coupling rest on a further run, with no atom moved and the spins started along c. All the others leave it out. With Pa to Cm we haven't tested the coupling's effect on the formation energy against measurement, and it can differ much between functionals and between programs.", "The hull is built from a list of measured and predicted phases of these elements, in the same method. Most of those were relaxed by a learned potential and then loosely by DFT, which in a few left the potential's cell as it was.", "In our tests the cohesive energies of 22 transition metals missed by 0.4 eV per atom on average, and a compound carries its elements' errors in proportion.", "In our tests the cohesive energies of Th to Cm missed by up to 1 eV per atom.", "The states at the Fermi level are averaged over about 0.1 eV.", "A label such as S1 counts that element's sites, in the structure's order.", "The formation energy is relative to bcc Rb, fcc Rh, α-U and orthorhombic S₈.", "Our list of phases has no other structure of this formula, so none was compared.", "A partly filled 5f shell has several states in r²SCAN, and a calculation can end in one that is up to 0.1 eV per atom above the lowest, with another gap and another ranking of the magnetic orders.", "The moments on uranium are the spins alone, without the orbital moment, which opposes the spin and is usually as large or larger. The real moments on uranium, and their order, may be quite different, or they may vanish.", "Uranium has no stable isotope, so this crystal is radioactive.", "r²SCAN puts the filled 5f levels of uranium too high and the empty ones too low, which can close a gap.", "r²SCAN can give a metal moments that are too large, or that the real one lacks, and can choose the wrong order."], "caution": "Some of these results are doubtful; see the notes after them.", "values": {"formation_energy_eV_per_atom": -1.4, "energy_above_hull_meV_per_atom": 18, "cohesive_energy_eV_per_atom": 4.82, "band_gap_eV": 0.0, "states_at_fermi_level_per_eV_per_atom": 0.33, "unenhanced_sommerfeld_coefficient_mJ_per_K2_per_mol_of_atoms": 0.78, "density_g_per_cm3": 6.0, "volume_Å3_per_atom": 24.09, "magnetic_order": "antiferromagnetic", "kind_of_order_is_decided_in_this_method": false, "net_moment_μB_per_formula_unit": 0.0, "formation_energy_with_spin_orbit_eV_per_atom": -1.411, "band_gap_with_spin_orbit_eV": 0.0, "states_at_fermi_level_with_spin_orbit_per_eV_per_atom": 0.4, "dimensions_of_bonding": 3, "is_polar": false, "nearest_neighbours_Å": {"Rh–S": 2.32, "U–S": 2.69, "Rb–S": 3.37}, "neighbours": {"Rb": "8 S (2 at 3.37, 4 at 3.42 and 2 at 3.58 Å)", "Rh": "4 S (2 at 2.32 and 2 at 2.41 Å) and 4 U at 3.22 Å [RhS₄ tetrahedron]", "U": "6 S (2 at 2.69 and 4 at 2.70 Å) and 4 Rh at 3.22 Å [US₆ octahedron]", "S1": "2 Rh at 2.32 Å (108° apart), 2 U at 2.69 Å and 2 Rb at 3.37 Å", "S2": "1 Rh at 2.41 Å, 2 U at 2.70 Å and 3 Rb (2 at 3.42 and 1 at 3.58 Å)"}, "shortest_distances_of_other_pairs_Å": {"Rb–Rb": 3.75, "Rh–Rh": 3.75, "U–U": 3.75, "Rb–Rh": 3.86}, "lowest_mixture_of_other_formulas": [{"formula": "RbU2S4", "space_group": "P2/m", "share_of_atoms": 0.389, "formation_energy_eV_per_atom": -1.839, "structure_is_from": "Alexandria"}, {"formula": "Rb2US3", "space_group": "C2/m", "share_of_atoms": 0.333, "formation_energy_eV_per_atom": -1.717, "structure_is_by_analogy": true}, {"formula": "Rh17S15", "space_group": "Pm-3m", "share_of_atoms": 0.237, "formation_energy_eV_per_atom": -0.553, "structure_is_from": "the Materials Project"}, {"formula": "Rh", "share_of_atoms": 0.041}], "energy_above_that_mixture_meV_per_atom": 18}, "structure": {"cell": {"a": 3.752, "b": 15.052, "c": 10.239}, "sites": [["Rb", "4c", 0, 0.2588, 0.25], ["Rh", "4c", 0, 0.5347, 0.25], ["U", "4a", 0, 0, 0], ["S", "4c", 0, 0.9445, 0.25], ["S", "8f", 0, 0.3767, 0.5535]], "relaxed_in": "r²SCAN", "before_relaxation": {"source": "a calculated one from the Alexandria database", "space_group": "Cmcm", "cell": {"a": 3.803, "b": 15.055, "c": 10.177}, "sites": [["Rb", "4c", 0, 0.2573, 0.25], ["Rh", "4c", 0, 0.5329, 0.25], ["U", "4a", 0, 0, 0], ["S", "4c", 0, 0.9438, 0.25], ["S", "8f", 0, 0.3795, 0.5517]]}}, "notes_on_the_results": {"notes": ["Through its 4 S, Rh shares edges with 4 U, and corners with 2 Rh (Rh–S–Rh 108°). Through its 6 S, U shares edges with 4 Rh and 2 U, and corners with 2 U (U–S–U 144°). That count leaves out Rb.", "The relaxed crystal is itself among the listed phases, one from Alexandria.", "The magnetic order is undecided, since the lowest states are too close to rank with confidence."]}, "run_times": {"relaxation_and_ground_state": ["The learned potential PET-OMat, first guess at the structure, which DFT may not use (12 atoms): 9 s on 4 vCPUs (Intel Xeon).", "r²SCAN single point, 2 runs (12 atoms): 16 s (180 k-points, light settings) and 22 s (48 k-points, spin-polarised) on 4 vCPUs (Intel Xeon).", "r²SCAN single point, 11 runs (spin-polarised): from 12 s (12 atoms, 180 k-points, light settings) to 4.0 min (24 atoms, 96 k-points, light settings) on 16 vCPUs, summing to 11 min.", "r²SCAN relaxation, 2 runs (12 atoms, 144 k-points, spin-polarised, 7 steps): 72 s to 1.9 min each on 16 vCPUs (AMD EPYC).", "r²SCAN single point, 2 runs (spin-polarised, light settings): 78 s (12 atoms, 192 k-points) and 2.4 min (24 atoms, 96 k-points) on 16 vCPUs (Intel Xeon).", "r²SCAN single point with band energies (12 atoms, 320 k-points, bands at 261 k-points, spin-polarised): 82 s on 16 vCPUs (Intel Xeon).", "r²SCAN single point with density of states (12 atoms, 81 k-points, 648-point k-mesh for the density of states, spin-polarised): 32 s on 16 vCPUs (Intel Xeon).", "r²SCAN+SOC single point with density of states (12 atoms, 81 k-points, 648-point k-mesh for the density of states): 58 s on 16 vCPUs (Intel Xeon).", "Together these used 5.6 vCPU-hours."]}}